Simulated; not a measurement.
{"formula": "Y6C3S", "space_group": "P2_1/m", "property": "orbital make-up of the electronic states", "method": {"name": "r²SCAN, with Löwdin's projections of the states", "program": "our DFT code", "known_error": "In our tests on 61 crystals, our DFT code and VASP agreed within 0.05 eV on a centre and 1 point on a share nine times in ten, but another choice of orbitals often changes a share by 10 to 60% of itself, and typically moves a centre by 0.1 eV, or by 0.3 for an early metal's d and 0.7 for a metal's p."}, "notes": ["Our DFT code projects the states on free atoms' orbitals, made orthogonal by Löwdin's method, and our own script averages over energy, so counts and shares are approximate.", "A shell's centre is the mean energy of the middle 80% of its filled states, over all its element's atoms, and its marks are the means around their 10% and 90% points. Its count includes its share of the bonds, so a formally empty shell has one too.", "Energies are from the Fermi level, and states are counted down to −17 eV. A shell may have gaps between its marks, so its centre is a mean and needn't be a level. Weight in a distant band can pull a mark far out, and the centre too.", "Densities of states are of both spins, and are converged to about 5%, except beside narrow peaks and in dips. Those at the Fermi level are averaged over about 0.1 eV, so beside a steep edge they take in its tail.", "The rest of the states lies in shells that aren't named, such as most elements' outer s, or in no orbital, as between the atoms. Most metals' empty p shells aren't projected on, so their neighbours' counts and shares take in part of that weight.", "The d shell of Y is wide enough to take in part of the neighbours' states, so its weight in the filled states and at the Fermi level can be too high.", "The remaining notes are on the crystal's structure and ground state.", "r²SCAN can give a metal moments that are too large, or that the real one lacks, and can choose the wrong order."], "caution": "The crystal's structure or ground state is in some doubt; see the notes after the results.", "structure": {"cell": {"a": 10.169, "b": 3.623, "c": 12.558, "beta": 113.43}, "sites": [["Y", "2e", 0.0143, 0.25, 0.2536], ["Y", "2e", 0.3463, 0.25, 0.934], ["Y", "2e", 0.4842, 0.25, 0.2282], ["Y", "2e", 0.6716, 0.25, 0.6066], ["Y", "2e", 0.8175, 0.25, 0.9019], ["Y", "2e", 0.8568, 0.25, 0.4223], ["C", "2e", 0.0007, 0.25, 0.6222], ["C", "2e", 0.2524, 0.25, 0.2492], ["C", "2e", 0.5831, 0.25, 0.9193], ["S", "2e", 0.3799, 0.25, 0.5817]], "relaxed_in": "r²SCAN", "starting_structure": "a calculated one from the Alexandria database"}, "values": {"filled_shells": {"Y 4d": {"electrons_per_atom": 1.9, "centre_eV": -2.56, "lower_mark_eV": null, "upper_mark_eV": -0.4}, "C 2p": {"electrons_per_atom": 3.4, "centre_eV": -2.09, "lower_mark_eV": -3.0, "upper_mark_eV": -1.4}, "S 3p": {"electrons_per_atom": 4.7, "centre_eV": -5.0, "lower_mark_eV": -5.8, "upper_mark_eV": -3.5}}, "states_at_the_fermi_level_per_eV_per_atom": 0.35, "mean_states_per_eV_per_atom_in_ranges_from_the_fermi_level": {"−1.5 to 0 eV": 0.31, "−0.3 to 0 eV": 0.31, "0 to 0.3 eV": 0.44, "0 to 1.5 eV": 0.53}, "shares_at_the_fermi_level_percent": {"Y 4d": 84, "C 2p": 5, "S 3p": 1, "the rest": 10}, "states_at_the_fermi_level_per_eV_per_atom_of_its_element": {"Y 4d": 0.49, "C 2p": 0.062, "S 3p": 0.036}}, "ground_state": {"method": "r²SCAN", "program": "our DFT code", "energy_above_hull_meV_per_atom": 86, "magnetic_order": "ferromagnetic", "kind_of_order_is_decided_in_this_method": false}, "notes_on_the_results": {"notes": ["Part of Y 4d lies far down, among the s bands, which pull its lower mark down to −8.2 eV, so that isn't given as a value.", "Within 1.5 eV of the Fermi level the density of states, per eV and atom and averaged over about 0.1 eV, is highest (0.93) at the lower end of that range. Within 1.5 eV of the Fermi level it is lowest (0.081) at −1.25 eV.", "The remaining notes are on the crystal's structure and ground state.", "The magnetic order is undecided, since the lowest states are too close to rank with confidence."]}, "run_times": {"this_property": ["Our DFT code, r²SCAN single point with density of states, with its SCF unconverged (40 atoms, 60 k-points, 378-point k-mesh for the density of states, spin-polarised): 8.2 min on 16 vCPUs (AMD EPYC).", "Our DFT code, r²SCAN single point with density of states (40 atoms, 60 k-points, 378-point k-mesh for the density of states, spin-polarised): 36 min on 32 vCPUs (Intel Xeon).", "Together these used 21 vCPU-hours."]}}